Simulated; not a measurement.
{"material": "Zn0.67Mg0.33O with Sc on 8.33% of the cation sites and compensating vacancies on 4.17% of the cation sites, stress-free", "wanted": "its permittivity, stiffness and piezoelectric constants", "series": ["Zn0.67Mg0.33O with 4 X on cation sites and 2 cation vacancies, in a cell of 48 formula units, stress-free: the element X changes", "Zn0.67Mg0.33O with 2n Sc on cation sites and n cation vacancies, in a cell of 48 formula units, stress-free: the number n changes"], "method": "Plane-wave PAW DFT in our DFT code, at 0 K, in a neutral periodic cell of 48 formula units, Zn26Mg16Sc4O48, with a smooth cutoff centred at 570 eV (510 in HSE06). Structures were searched with the learned potential PET-MAD, and relaxed on the forces of r²SCAN+rVV10. The cations are in one fixed quasi-random arrangement. Vacancies and guest anions are on the lowest sites that a search of the stress-free phase found. The cell's a and c are relaxed, and it keeps its hexagonal shape. Values in r²SCAN, PBEsol, LDA and HSE06 are each relaxed again in that functional, on its own lattice. Gaps are between the last filled and the first empty level on four k-points that include Γ, after a search for lower electronic states. Optical permittivities and Born charges are by perturbation theory, on k-points that our DFT code refines. The ions' harmonic response, the stiffness and the Berry phases are by finite differences on a shifted 2×2×2 k-mesh, and in HSE06 on those four points.", "definitions": "Permittivities are relative and at fixed strain, stiffnesses are at fixed field, and piezoelectric constants are the proper ones. All are those of one domain, with no part from moving walls, hopping defects or a change of phase. Axis 3 is c, from a cation to the anion that it bonds along c, and the tensors are averaged about it. d33f = e33/C33 and e31f = e31 − e33·C13/C33 are a clamped film's, kt² = e33²/(e33² + ε₀·ε33·C33), and the sound speed is the longitudinal one at open circuit. The effective polar frequency is that at which one vibration with all the Born charges' strength would give the ions' part of the permittivity. The shifts are means along axis 3, for a field or a strain along it, and linearity is tested only there. Coordinations are Hoppe's effective ones.", "known_errors": ["Mean errors of r²SCAN+rVV10 against measurements at room temperature, with marks that were set beforehand: undoped wurtzites' stiffness, 5% on 15 values (mark 10%); undoped wurtzites' piezoelectric constants, 17% on 6 values (mark 20%); undoped wurtzites' static permittivity, 8% on 5 values (mark 15%); d33 in wurtzite alloys other than AlScN, 57% on 4 values (mark 30%), which misses; their gain in d33, 37% on 6 changes with doping (mark 50%); wurtzites' optical permittivity, 12% on 11 values (mark 10%) and 37% on 5 changes with doping (mark 50%), which misses.", "For ZnO and its alloys alone, the sizes were off by these amounts: static permittivity +12 to +18% (2 values); constants e +9 to +43% (3 values); constants d +71 to +122% (2 values); stiffness −19 to +14% (5 values); optical permittivity +13 to +20% (7 values).", "Most alloys' measured values are films' or resonators', and laboratories differ by up to about half, so that error may not all be the method's. Strained films, GaN's piezoelectric constants and hosts other than AlN, GaN and ZnO weren't checked against measurements.", "Against denser k-meshes, in three alloys, the semilocal permittivities, stiffnesses and e33 moved by 0.2% at most, and the shears' e by under 2%.", "In 8 polar cells VASP, along our DFT code's patterns of shifts, differed on average by 12.6% in the ions' part of ε33, 1.2% in e33 and 0.3% in C33.", "In 12 nitride alloys, the standard deviation between two or three quasi-random arrangements was 0 to 8% in e33, 1 to 12% in d33f and 0 to 5% in ε33."], "doubts": ["Some of these results are doubtful; see the notes after them."], "phases": {"wurtzite": {"static_permittivity_33": {"r²SCAN+rVV10": 13.09, "r²SCAN": 11.4, "PBEsol": 12.34, "LDA": 13.19, "HSE06": 10.63}, "static_permittivity_11": {"r²SCAN+rVV10": 7.36, "r²SCAN": 7.44, "PBEsol": 7.99, "LDA": 7.62, "HSE06": 7.18}, "optical_permittivity_33": {"r²SCAN+rVV10": 3.66, "r²SCAN": 3.63, "PBEsol": 4.05, "LDA": 3.99, "HSE06": 3.35}, "optical_permittivity_11": {"r²SCAN+rVV10": 3.57, "r²SCAN": 3.54, "PBEsol": 3.93, "LDA": 3.87, "HSE06": 3.29}, "e33_C_per_m2": {"r²SCAN+rVV10": 2.55, "r²SCAN": 2.11, "PBEsol": 2.1, "LDA": 2.33, "HSE06": 1.92}, "e31_C_per_m2": {"r²SCAN+rVV10": -0.33, "r²SCAN": -0.43, "PBEsol": -0.44, "LDA": -0.36, "HSE06": -0.43}, "e15_C_per_m2": {"r²SCAN+rVV10": -0.31, "r²SCAN": -0.32, "PBEsol": -0.33, "LDA": -0.34, "HSE06": -0.31}, "d33_pm_per_V": {"r²SCAN+rVV10": 106.9, "r²SCAN": 43.8, "PBEsol": 46.7, "LDA": 78.7, "HSE06": 30.8}, "d31_pm_per_V": {"r²SCAN+rVV10": -37.6, "r²SCAN": -15.9, "PBEsol": -17.0, "LDA": -28.4, "HSE06": -11.1}, "d15_pm_per_V": {"r²SCAN+rVV10": -7.4, "r²SCAN": -7.3, "PBEsol": -8.2, "LDA": -8.4, "HSE06": -6.5}, "d33f_pm_per_V": {"r²SCAN+rVV10": 26.32, "r²SCAN": 17.5, "PBEsol": 18.3, "LDA": 21.68, "HSE06": 14.69}, "e31f_C_per_m2": {"r²SCAN+rVV10": -3.07, "r²SCAN": -2.17, "PBEsol": -2.19, "LDA": -2.71, "HSE06": -1.82}, "thickness_coupling_kt2_percent": {"r²SCAN+rVV10": 36.7, "r²SCAN": 26.7, "PBEsol": 26.0, "LDA": 30.2, "HSE06": 23.1}, "C33_GPa": {"r²SCAN+rVV10": 97, "r²SCAN": 120, "PBEsol": 115, "LDA": 108, "HSE06": 131}, "C11_GPa": {"r²SCAN+rVV10": 188, "r²SCAN": 188, "PBEsol": 180, "LDA": 193, "HSE06": 192}, "C12_GPa": {"r²SCAN+rVV10": 117, "r²SCAN": 113, "PBEsol": 109, "LDA": 120, "HSE06": 109}, "C13_GPa": {"r²SCAN+rVV10": 104, "r²SCAN": 100, "PBEsol": 96, "LDA": 108, "HSE06": 95}, "C44_GPa": {"r²SCAN+rVV10": 42, "r²SCAN": 44, "PBEsol": 40, "LDA": 40, "HSE06": 47}, "sound_speed_along_c_km_per_s": {"r²SCAN+rVV10": 5.84, "r²SCAN": 6.08, "PBEsol": 5.92, "LDA": 5.78, "HSE06": 6.21}, "gap_eV": {"r²SCAN+rVV10": 2.1, "r²SCAN": 2.08, "PBEsol": 1.51, "LDA": 1.66, "HSE06": 3.18}, "lattice_constants_A": {"r²SCAN+rVV10": [3.301, 4.965], "r²SCAN": [3.301, 5.019], "PBEsol": [3.299, 5.02], "LDA": [3.265, 4.935], "HSE06": [3.305, 5.046]}, "what_explains_them_in_r²SCAN+rVV10": {"c_over_a": 1.504, "mean_u": 0.4117, "least_and_most_buckling_of_a_column_A": [-0.1, 0.51], "volume_per_cation_site_A3": 23.43, "density_g_per_cm3": 4.483, "by_element": {"Zn": {"coordination": 4.0, "bond_A": 1.971, "bader_charge_e": 1.28, "born_charge_11_33_e": [2.01, 2.05], "shift_against_O_pm_per_MV_per_cm": 0.51, "shift_against_O_pm_per_percent_of_strain": 1.73}, "Mg": {"coordination": 4.0, "bond_A": 1.967, "bader_charge_e": 1.74, "born_charge_11_33_e": [1.89, 2.03], "shift_against_O_pm_per_MV_per_cm": 0.62, "shift_against_O_pm_per_percent_of_strain": 2.62}, "Sc": {"coordination": 4.2, "bond_A": 2.018, "bader_charge_e": 2.05, "born_charge_11_33_e": [3.16, 3.54], "shift_against_O_pm_per_MV_per_cm": 1.11, "shift_against_O_pm_per_percent_of_strain": 1.89}, "O": {"coordination": 3.8, "bond_A": 1.973, "bader_charge_e": -1.44, "born_charge_11_33_e": [-1.98, -2.08]}}, "largest_shear_stress_that_the_held_shape_leaves_GPa": 0.3, "vacancies'_and_guest_anions'_sites": [{"what": "cation vacancy", "bonded_sites": ["O", "O", "O", "O"], "nearest_dopant_A": 3.1, "nearest_vacancy_A": 3.3}, {"what": "cation vacancy", "bonded_sites": ["O", "O", "O", "O"], "nearest_dopant_A": 3.1, "nearest_vacancy_A": 3.3}], "effective_polar_frequency_11_33_per_cm": [443, 295], "ions'_part_of_the_permittivity_33": {"linear": 9.43, "between fields of ±1 MV/cm": 9.47}, "with_the_ions_clamped": {"e33_C_per_m2": -0.32, "C33_GPa": 264}, "ions'_part_of_e33_C_per_m2": {"linear": 2.87, "between strains of ±0.5%": 2.89}}}}, "changes": {"from": "ZnO with Mg on 33.3% of the cation sites, stress-free", "the wurtzite phase's static permittivity along c": {"r²SCAN+rVV10": 4.87, "r²SCAN": 3.08, "PBEsol": 3.32, "LDA": 4.7, "HSE06": 2.57, "methods_agree_on_the_sign": "yes"}, "the wurtzite phase's e33, in C/m²": {"r²SCAN+rVV10": 1.1, "r²SCAN": 0.72, "PBEsol": 0.72, "LDA": 0.88, "HSE06": 0.61, "methods_agree_on_the_sign": "yes"}, "the wurtzite phase's d33 with its plane clamped, in pm/V": {"r²SCAN+rVV10": 18.97, "r²SCAN": 10.46, "PBEsol": 11.04, "LDA": 14.66, "HSE06": 8.04, "methods_agree_on_the_sign": "yes"}, "the wurtzite phase's thickness coupling kt², in %": {"r²SCAN+rVV10": 23.9, "r²SCAN": 15.0, "PBEsol": 14.8, "LDA": 18.3, "HSE06": 12.2, "methods_agree_on_the_sign": "yes"}, "the wurtzite phase's C33, in GPa": {"r²SCAN+rVV10": -100, "r²SCAN": -77, "PBEsol": -75, "LDA": -98, "HSE06": -67, "methods_agree_on_the_sign": "yes"}}, "r²SCAN+rVV10_structure_of_the_wurtzite_phase": {"cell_A": [[9.903, 0.0, 0.0], [0.0, 11.435, 0.0], [0.0, 0.0, 9.931]], "fractional_positions": {"Zn": "0.0016 0.0007 0.0025; 0.1690 0.2538 0.0026; 0.0021 0.1634 0.2472; 0.0027 0.9944 0.5026; 0.1683 0.2410 0.4991; 0.9929 0.1682 0.7546; 0.1684 0.9179 0.2578; 0.9998 0.6712 0.7619; 0.1664 0.9190 0.7547; 0.3350 0.1696 0.2548; 0.5089 0.4171 0.2700; 0.5018 0.2482 0.5033; 0.3295 0.4943 0.0139; 0.4998 0.7542 0.0060; 0.5020 0.9160 0.2549; 0.5020 0.7485 0.5027; 0.4992 0.9183 0.7554; 0.8321 0.2477 0.0069; 0.6624 0.1638 0.2515; 0.6651 0.9943 0.5071; 0.8340 0.2346 0.4836; 0.6684 0.1717 0.7522; 0.8298 0.9175 0.2560; 0.8335 0.7487 0.5058; 0.6644 0.6730 0.7419; 0.8346 0.9210 0.7530", "Mg": "0.1609 0.4143 0.2818; 0.0045 0.4934 0.9912; 0.1692 0.7518 0.9994; 0.1675 0.7499 0.5111; 0.3314 0.0014 0.0068; 0.4965 0.2502 0.0010; 0.3352 0.9972 0.5033; 0.3328 0.1630 0.7541; 0.4982 0.4171 0.7363; 0.3368 0.6679 0.2520; 0.3450 0.5048 0.4949; 0.3373 0.6681 0.7608; 0.6671 0.0020 0.9986; 0.8296 0.4152 0.2589; 0.8325 0.7560 0.9987; 0.6633 0.6637 0.2639", "Sc": "0.1622 0.4191 0.7104; 0.9989 0.6659 0.2496; 0.8238 0.4317 0.6479; 0.6667 0.4991 0.9772", "O": "0.0003 0.9955 0.2023; 0.1668 0.2539 0.2045; 0.0053 0.1584 0.4476; 0.1793 0.4104 0.4839; 0.0007 0.0022 0.7030; 0.1648 0.2430 0.7034; 0.0009 0.1679 0.9539; 0.1720 0.4157 0.9303; 0.0035 0.4954 0.2002; 0.1703 0.7508 0.1988; 0.0022 0.6856 0.4422; 0.1705 0.9143 0.4562; 0.9901 0.5048 0.7259; 0.1685 0.7490 0.7116; 0.0000 0.6668 0.9679; 0.1680 0.9172 0.9539; 0.3338 0.0011 0.2047; 0.5002 0.2526 0.1991; 0.3358 0.1612 0.4542; 0.5002 0.4106 0.4643; 0.3329 0.9990 0.7017; 0.4971 0.2483 0.7069; 0.3320 0.1653 0.9518; 0.4912 0.4142 0.9438; 0.3285 0.4973 0.2164; 0.5016 0.7496 0.2041; 0.3316 0.6705 0.4503; 0.4993 0.9162 0.4535; 0.3359 0.5076 0.6962; 0.4969 0.7534 0.7051; 0.3346 0.6635 0.9592; 0.4980 0.9198 0.9550; 0.6661 0.9986 0.1966; 0.8324 0.2460 0.2085; 0.6624 0.1579 0.4511; 0.8344 0.4021 0.4552; 0.6665 0.0026 0.7081; 0.8327 0.2554 0.6927; 0.6649 0.1685 0.9520; 0.8353 0.4128 0.9719; 0.6650 0.5018 0.1898; 0.8278 0.7495 0.1981; 0.6687 0.6760 0.4578; 0.8335 0.9185 0.4543; 0.6674 0.5024 0.7471; 0.8360 0.7532 0.7097; 0.6669 0.6747 0.9516; 0.8343 0.9206 0.9524"}}, "notes_on_the_results": {"doubts": ["The wurtzite phase's softest strain has a modulus of 20 GPa in r²SCAN+rVV10, 36 GPa in r²SCAN, 34 GPa in PBEsol, 24 GPa in LDA and 40 GPa in HSE06, so the constants d that involve it are uncertain.", "The methods disagree widely on the wurtzite phase's d33 with its plane clamped, in pm/V: from 14.69 to 26.32."]}, "run_times": ["one phase's search with PET-MAD, and its r²SCAN+rVV10 relaxations in our DFT code, 2 runs (94 atoms): 811 to 1,388 s each on 8 vCPUs (Intel Xeon).", "r²SCAN+rVV10 relaxations and responses to fields and strains, for 1 phase, in our DFT code (94 atoms): 4,074 s on 16 vCPUs (AMD EPYC).", "the phases relaxed again in r²SCAN, in our DFT code, with steps from PET-MAD (94 atoms): 73 s on 8 vCPUs (Intel Xeon).", "r²SCAN relaxations and responses to fields and strains, for 1 phase, in our DFT code (94 atoms): 3,006 s on 16 vCPUs (Intel Xeon).", "the phases relaxed again in PBEsol, in our DFT code, with steps from PET-MAD (94 atoms): 57 s on 8 vCPUs (AMD EPYC).", "PBEsol relaxations and responses to fields and strains, for 1 phase, in our DFT code (94 atoms): 2,590 s on 16 vCPUs (AMD EPYC).", "the phases relaxed again in LDA, in our DFT code, with steps from PET-MAD (94 atoms): 100 s on 8 vCPUs (Intel Xeon).", "LDA relaxations and responses to fields and strains, for 1 phase, in our DFT code (94 atoms): 2,301 s on 16 vCPUs (AMD EPYC).", "HSE06 relaxations and responses to fields and strains, for 1 phase, in our DFT code (94 atoms): 223 s on one H100."]}